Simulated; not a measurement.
{"subject": "Diffusion of one Ru adatom on one layer of pseudomorphic Nb on Mo(110)", "series": ["Adatoms on one layer of pseudomorphic Nb on Mo(110), in which the adatom changes", "Ru adatoms on Mo(110), with a pseudomorphic cap beneath them, in which the cap changes"], "substrate": "The cell has Mo₄₈Nb₁₆ and one adatom, in 10.89 × 10.89 Å at 109°, and is 22.2 Å high. It was cut from the bcc crystal (a = 3.143 Å in r²SCAN+rVV10), with close-packed rows along x, and its lowest 32 atoms are held. The added element's arrangement is a chosen model, begun on the sites that continue the metal's own stacking, and wasn't compared with others, such as mixed, clustered or misfitted ones. The clean slab was relaxed in each semilocal method, also from one random shake, which found nothing lower by over 0.02 eV. No other reconstruction was tried, whatever the real face does.", "method": {"r²SCAN+rVV10": "Plane-wave PAW in the DFT code, with a cutoff of 450 eV (the middle of a smooth one), 3 × 3 k-points centred on Γ, Gaussian smearing of 0.15 eV extrapolated to zero, and a dipole correction. Sites and saddles were run without spin, unless a test of each found a lower magnetic state. Each site and saddle is converged to 0.03 eV/Å on DFT's own forces, and each saddle's DFT curvature along its path is negative or nearly zero, unless a doubt says otherwise. Forces had an SCF tolerance of 1e-6 eV an atom, which is looser than the default. Each energy had the default, and the program's search for lower electronic states.", "PBEsol": "Converged in the same way at its own lattice constant (-0.4%), with a cutoff of 420 eV. Its points began at r²SCAN+rVV10's, and it had no search of its own for other sites or paths.", "RPBE": "Converged in the same way at its own lattice constant (+1.0%), with a cutoff of 420 eV. Its points began at r²SCAN+rVV10's, and it had no search of its own for other sites or paths.", "search": "The learned potential PET-MAD-S v1.6.0 and then PET-OMAD-S v1.0.0, corrected to this case's 11 r²SCAN+rVV10 points, proposed the structures. From 6 unlike places it found 1 site and traced 2 paths between sites, and 2 exchanges with one surface atom, of which DFT followed the lowest if it came within about 0.6 eV of the hops. Every energy here is DFT's, but which sites a saddle joins, and the stability of each point in other directions, rest on that corrected potential. An exchange that DFT didn't follow can still end far below the adatom's lowest site.", "left_out": "The energies have no zero-point or thermal part, and no spin–orbit coupling. The cell is neutral, and the surface has no defects but those named."}, "known_errors": ["No measurement on a strained, capped, alloyed or partly covered metal was compared. Against 87 measured barriers on flat faces, mostly of metals, r²SCAN+rVV10's median error is 26% (0.08 eV), more often too high than too low, which misses our mark of 20%. Between cases that share an adatom or a substrate and differ by over 0.1 eV, it has the right order in 169 of 186 pairs, with a mean error of 47% of the mean difference. The measurements have errors too, and those of different laboratories sometimes differ severalfold. On the 67 that all three have, the median errors are 25% in r²SCAN+rVV10, 26% in PBEsol and 19% in RPBE.", "Against 26 measured adsorption energies of metal atoms, nearly all on metals, r²SCAN+rVV10's median error is 26% (0.53 eV; always guessing the measured median gives 15%), and it binds too strongly in 21. That misses our mark of 10%.", "A harder search from other starts, begun on another potential, was made for 24 random cases of this sort. It changed none of 31 barriers by over 0.03 eV, and 2 more had a value in only one of the searches. Rearranged structures are only met by chance, and it met one over 0.1 eV below the usual search's lowest in 1 of those cases. In one its lowest site was 1.6 eV (20%) higher.", "In 15 random cases on flat metals, two more layers with a finer k-mesh and more vacuum changed barriers by a mean of 0.01 eV (2% of their mean size) and at most 0.03 eV, and adsorption energies by a mean of 0.04 eV (1% or less of their mean size) and at most 0.14 eV. In 1 case the larger cell gave no barrier. In one more the two cells' lowest sites were unlike structures, 2.8 eV apart.", "In 11 random cases on flat metals, a wider cell changed barriers by a mean of 0.01 eV (3% of their mean size) and at most 0.07 eV, and adsorption energies by a mean of 0.04 eV (1% of their mean size) and at most 0.11 eV. In one more the two cells' lowest sites were unlike structures, 1.1 eV apart."], "meanings": "An adsorption energy is from the clean slab and the free atom, and is negative where the atom binds. A barrier for hopping is the highest saddle on the lowest route that was found from the adatom's lowest site to a copy of it, less that site's energy. A structure counts as rearranged, and not as a site, if an atom of the slab has left its place, or if the adatom lies over 2 Å below where it would touch the slab from above (by covalent radii).", "energies_eV": {"barrier for hopping, in the easiest direction": {"r²SCAN+rVV10": 0.582, "PBEsol": 0.603, "RPBE": 0.563}, "adsorption energy": {"r²SCAN+rVV10": -6.186, "PBEsol": -7.101, "RPBE": -5.783}}, "agreement_between_methods": ["The barrier for hopping spans 0.040 eV among these 3 methods, or 7% of their mean size.", "The adsorption energy spans 1.318 eV among these 3 methods, or 21% of their mean size.", "They agree on the sign of each energy that more than one of them gives."], "rates_per_second": {"about": "At 25, 100, 250 and 400 °C, for crossing one copy of that saddle from the site that its barrier counts from, by transition-state theory with no tunnelling or recrossing. Every method takes r²SCAN+rVV10's prefactors, which treat the adatom alone, on a held slab, as a quantum harmonic oscillator. The prefactors haven't been checked against measurements, and an error of 0.1 eV in a barrier changes a rate 49-fold at 25 °C and 5.6-fold at 400 °C.", "hopping, in the easiest direction": {"prefactor": "1.9e12, 1.9e12, 1.9e12, 1.9e12 (from vibrations of 1.8, 3.8 and 6.7 THz at the site, and 3.6 and 6.7 THz across the saddle)", "r²SCAN+rVV10": "2.7e2, 2.6e4, 4.7e6, 8.3e7", "PBEsol": "1.2e2, 1.4e4, 2.9e6, 5.8e7", "RPBE": "5.8e2, 4.7e4, 7.1e6, 1.1e8", "fastest_over_slowest": "4.7, 3.5, 2.4, 2"}}, "routes_in_r²SCAN+rVV10": {"barrier for hopping, in the easiest direction": "Routes of this height span the whole plane. On the corrected potential one of them has 1 move, of 2.7 Å, and advances by (0.9, -2.6) Å."}, "sites_and_saddles_in_r²SCAN+rVV10": {"lowest site": {"place": "a long bridge (the lattice's own site)", "nearest_neighbours_A": "2 Nb at 2.41, 2 Nb at 2.81", "height_over_the_clean_slab's_outermost_atom_A": 1.81, "most_displaced_atom_of_the_slab": "Nb, by 0.08 Å", "adatom's_Bader_charge_e": -0.91, "adatom's_Hirshfeld_moment_muB": 0.0, "change_in_the_work_function_eV": -0.2, "atoms_around_the_adatom_A": "Ru 0.00 0.00 0.00; Nb -0.91 -1.29 -1.82; Nb 0.91 1.29 -1.82; Nb -1.80 1.27 -1.73; Nb 1.80 -1.27 -1.73; Mo 0.00 0.00 -4.09"}, "saddle of the hop": {"energy_over_the_lowest_site_eV": 0.582, "place": "a short bridge", "nearest_neighbours_A": "2 Nb at 2.36", "height_over_the_clean_slab's_outermost_atom_A": 1.84, "most_displaced_atom_of_the_slab": "Nb, by 0.12 Å", "adatom's_Bader_charge_e": -0.86, "adatom's_Hirshfeld_moment_muB": 0.0, "change_in_the_work_function_eV": -0.17, "adatom's_rough_share_of_the_motion_along_the_path": 0.95, "atoms_around_the_adatom_A": "Ru 0.00 0.00 0.00; Nb 0.49 -1.36 -1.87; Nb -0.49 1.36 -1.87; Nb -2.21 -1.23 -1.75; Nb 2.21 1.23 -1.75; Nb 3.21 -1.32 -1.81; Nb -3.22 1.32 -1.81"}}, "clean_surface": {"work_function_eV": {"r²SCAN+rVV10": 4.74, "PBEsol": 4.67, "RPBE": 4.41}, "top_layer's_d_band_centre_from_the_Fermi_level_eV": {"r²SCAN+rVV10": {"Nb": 0.77}}}, "free_atom": {"moment_muB": {"r²SCAN+rVV10": 4.0, "PBEsol": 4.0, "RPBE": 4.0}}, "run_times": ["r²SCAN+rVV10 relaxation of a bulk metal in the DFT code (1 atoms): 9 s on 8 vCPUs (AMD EPYC).", "r²SCAN+rVV10 relaxation of a clean slab (64 atoms): 423 s on 16 vCPUs (AMD EPYC).", "search for sites and paths on the learned potential PET-MAD-S v1.6.0 (65 atoms): 197 s on 8 vCPUs (Intel Xeon).", "r²SCAN+rVV10 single points that steer the search in the DFT code, 3 runs (65 atoms): 59 to 394 s each on 16 vCPUs (AMD EPYC, Intel Xeon).", "search for sites and paths on the learned potential PET-OMAD-S v1.0.0, corrected to the DFT points so far, 2 runs (65 atoms): 112 to 198 s each on 8 vCPUs (AMD EPYC, Intel Xeon).", "r²SCAN+rVV10 points that settle a minimum, and its search for lower states, in the DFT code (65 atoms): 1,042 s on 16 vCPUs (Intel Xeon).", "r²SCAN+rVV10 points that settle a saddle, and its search for lower states, in the DFT code (65 atoms): 589 s on 16 vCPUs (AMD EPYC).", "r²SCAN+rVV10 single point of a clean slab, with the search for lower states, in the DFT code (64 atoms): 377 s on 16 vCPUs (AMD EPYC).", "r²SCAN+rVV10 states of a free atom in the DFT code (1 atoms): 40 s on 8 vCPUs (AMD EPYC).", "r²SCAN+rVV10 single points for the adatom's vibrations in the DFT code, 2 runs (65 atoms): 211 to 534 s each on 16 vCPUs (AMD EPYC, Intel Xeon).", "PBEsol relaxation of a bulk metal in the DFT code (1 atoms): 7 s on 8 vCPUs (AMD EPYC).", "PBEsol relaxation of a clean slab, 2 runs (64 atoms): 21 to 191 s each on 16 vCPUs (AMD EPYC).", "PBEsol single point of a clean slab, with the search for lower states, in the DFT code (64 atoms): 181 s on 16 vCPUs (AMD EPYC).", "PBEsol states of a free atom in the DFT code (1 atoms): 14 s on 8 vCPUs (AMD EPYC).", "PBEsol points that settle a minimum, and its search for lower states, in the DFT code (65 atoms): 491 s on 16 vCPUs (AMD EPYC 9755).", "PBEsol points that settle a saddle, and its search for lower states, in the DFT code (65 atoms): 514 s on 16 vCPUs (Intel Xeon).", "RPBE relaxation of a bulk metal in the DFT code (1 atoms): 7 s on 8 vCPUs (AMD EPYC).", "RPBE relaxation of a clean slab, 2 runs (64 atoms): 19 to 207 s each on 16 vCPUs (AMD EPYC).", "RPBE single point of a clean slab, with the search for lower states, in the DFT code (64 atoms): 203 s on 16 vCPUs (AMD EPYC).", "RPBE states of a free atom in the DFT code (1 atoms): 16 s on 8 vCPUs (AMD EPYC).", "RPBE points that settle a minimum, and its search for lower states, in the DFT code (65 atoms): 237 s on 16 vCPUs (AMD EPYC).", "RPBE points that settle a saddle, and its search for lower states, in the DFT code (65 atoms): 254 s on 16 vCPUs (AMD EPYC)."]}